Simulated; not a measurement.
{"formula": "Y4SnSbTe2", "space_group": "P2/m", "property": "relaxed structure and formation energy", "method": {"name": "r²SCAN+rVV10", "program": "dft"}, "notes": ["A learned potential took the relaxation's first steps, and DFT finished it. No distortion of lower symmetry was looked for, except any that an order of spins or orbitals brings, so the crystal may be unstable against one.", "The values with spin–orbit coupling rest on a further run, with no atom moved. All the others leave it out.", "The hull is built from a list of measured and predicted phases of these elements, in the same method. Most of those were relaxed by a learned potential and then loosely by DFT, which in a few left the potential's cell as it was.", "In our tests the cohesive energies of 22 transition metals missed by 0.4 eV per atom on average, and a compound carries its elements' errors in proportion.", "The states at the Fermi level are averaged over about 0.1 eV.", "A label such as Y1 counts that element's sites, in the structure's order.", "Our list of phases has no other structure of this formula, so none was compared."], "structure": {"cell": {"a": 7.575, "b": 4.37, "c": 7.579, "beta": 109.48}, "sites": [["Y", "2m", 0.2509, 0, 0.7633], ["Y", "2n", 0.2426, 0.5, 0.2363], ["Sn", "1a", 0, 0, 0], ["Sb", "1e", 0.5, 0.5, 0], ["Te", "1f", 0, 0.5, 0.5], ["Te", "1g", 0.5, 0, 0.5]], "relaxed_in": "r²SCAN+rVV10", "before_relaxation": {"source": "a guess, made by putting other elements into a known structure and scaling its cell", "space_group": "P2/m", "cell": {"a": 7.603, "b": 4.375, "c": 7.622, "beta": 109.28}, "sites": [["Y", "2m", 0.2447, 0, 0.7648], ["Y", "2n", 0.2342, 0.5, 0.2299], ["Sn", "1a", 0, 0, 0], ["Sb", "1e", 0.5, 0.5, 0], ["Te", "1f", 0, 0.5, 0.5], ["Te", "1g", 0.5, 0, 0.5]]}}, "values": {"formation_energy_eV_per_atom": -1.426, "energy_above_hull_meV_per_atom": 1, "cohesive_energy_eV_per_atom": 5.01, "band_gap_eV": 0.0, "states_at_fermi_level_per_eV_per_atom": 0.25, "unenhanced_sommerfeld_coefficient_mJ_per_K2_per_mol_of_atoms": 0.59, "density_g_per_cm3": 5.98, "volume_Å3_per_atom": 29.57, "magnetic_order": "none", "formation_energy_with_spin_orbit_eV_per_atom": -1.423, "band_gap_with_spin_orbit_eV": 0.0, "states_at_fermi_level_with_spin_orbit_per_eV_per_atom": 0.25, "dimensions_of_bonding": 3, "is_polar": false, "nearest_neighbours_Å": {"Y–Sn": 3.02, "Y–Sb": 3.05, "Y–Te": 3.13}, "neighbours": {"Y1": "1 Sn at 3.02 Å, 2 Sb at 3.05 Å and 3 Te (2 at 3.14 and 1 at 3.17 Å)", "Y2": "2 Sn at 3.03 Å, 1 Sb at 3.06 Å and 3 Te (1 at 3.13 and 2 at 3.16 Å)", "Sn": "6 Y (2 at 3.02 and 4 at 3.03 Å) [octahedron]", "Sb": "6 Y (4 at 3.05 and 2 at 3.06 Å) [octahedron]", "Te1": "6 Y (2 at 3.13 and 4 at 3.14 Å) [TeY₆ octahedron]", "Te2": "6 Y (4 at 3.16 and 2 at 3.17 Å) [TeY₆ octahedron]"}, "lowest_mixture_of_other_formulas": [{"formula": "Y3SnTe2", "space_group": "C2/c", "share_of_atoms": 0.6, "formation_energy_eV_per_atom": -1.426, "structure_is_from": "Alexandria"}, {"formula": "Y6Sb5Te", "space_group": "C2/m", "share_of_atoms": 0.3, "formation_energy_eV_per_atom": -1.47, "structure_is_from": "Alexandria"}, {"formula": "Y2SnTe", "space_group": "I4_1/amd", "share_of_atoms": 0.1, "formation_energy_eV_per_atom": -1.3, "structure_is_from": "Alexandria"}], "energy_above_that_mixture_meV_per_atom": 1}, "notes_on_the_results": {"notes": ["Through its 3 Te, each Y shares edges with 3 Y, and corners with 9 Y (Y–Te–Y 87 to 180°). That count leaves out Sn and Sb.", "The formation energy is relative to hcp Y (ferromagnetic in r²SCAN+rVV10, unlike the real metal; the moments lower that metal by about 40 meV per Y atom), grey Sn, rhombohedral Sb and trigonal Te.", "No lower state came from starting with parallel spins."], "on_the_method": {"known_error": "On compounds with a large volume per atom in our tests, it missed measured formation enthalpies by 0.06 eV per atom and volumes by 1.7% on average. Its competing phases and elements may have used any of our builds. Put on one zero, their energies agreed within 0.13 meV per atom in nine of ten, but about one magnetic run in fifty ended in another state."}}, "run_times": {"relaxation_and_ground_state": ["The learned potential PET-MAD, first guess at the structure, which DFT may not use (8 atoms): 9 s on 4 vCPUs (AMD EPYC).", "r²SCAN+rVV10 single point, 2 runs (8 atoms): 11 s (48 k-points, spin-polarised) and 14 s (128 k-points, light settings) on 4 vCPUs (AMD EPYC).", "r²SCAN+rVV10 single point, 3 runs (8 atoms): from 7 s (128 k-points, spin-polarised, light settings) to 8 s (384 k-points) on 16 vCPUs (AMD EPYC), summing to 22 s.", "r²SCAN+rVV10 relaxation, 2 runs (8 atoms): 9 s (144 k-points, 5 steps) and 16 s (384 k-points, 4 steps) on 16 vCPUs (AMD EPYC).", "r²SCAN+rVV10 single point with band energies (8 atoms, 210 k-points, bands at 269 k-points): 10 s on 16 vCPUs (AMD EPYC).", "r²SCAN+rVV10 single point with density of states (8 atoms, 80 k-points, 640-point k-mesh for the density of states): 9 s on 16 vCPUs (AMD EPYC).", "r²SCAN+rVV10+SOC single point with density of states (8 atoms, 80 k-points, 640-point k-mesh for the density of states): 36 s on 16 vCPUs (AMD EPYC).", "Together these used 29 vCPU-minutes."]}}